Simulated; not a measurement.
{"formula": "Ba2HfO4", "space_group": "I4/mmm", "property": "electronic permittivity and Born charges", "method": {"name": "HSE06 perturbation theory, with the ions held, on the structure from r²SCAN", "program": "dft", "known_error": "In our tests of HSE06 on 19 crystals without moments, the electronic permittivity was typically 2% from the measured one, and at worst 35% too low."}, "notes": ["The indices and the reflectance, at normal incidence, hold well below the gap and above the vibrations, and the polarisability is by Clausius and Mossotti's relation. A single permittivity is a mean over directions, and the single index and the reflectance follow from the mean electronic permittivity. The principal indices are listed lowest first, and the birefringence is their spread.", "Tensors have x along a and y in the plane of a and b, and a Born tensor is that of the atom at its site's listed position, with a row for each direction of the field. An element's sites are numbered in the structure's order.", "The structure's stability wasn't tested in HSE06.", "The values leave out spin–orbit coupling.", "The remaining notes are on the crystal's structure and ground state.", "The gap in r²SCAN is typically 20 to 30% too narrow, by our tests."], "values": {"electronic_permittivity": 3.87, "refractive_index": 1.97, "principal_refractive_indices": [1.96, 1.96, 1.981], "birefringence": 0.021, "reflectance_below_the_gap": 0.106, "electronic_polarisability_Å3_per_formula_unit": 13.7, "electronic_permittivity_tensor": [[3.84, 0, 0], [0, 3.84, 0], [0, 0, 3.92]], "born_charges_e": [{"site": "Ba", "mean": 2.68, "tensor": [[2.56, 0, 0], [0, 2.56, 0], [0, 0, 2.92]]}, {"site": "Hf", "mean": 5.32, "tensor": [[5.5, 0, 0], [0, 5.5, 0], [0, 0, 4.95]]}, {"site": "O1", "mean": -2.72, "tensor": [[-2.04, 0, 0], [0, -4.32, 0], [0, 0, -1.81]]}, {"site": "O2", "mean": -2.62, "tensor": [[-2.13, 0, 0], [0, -2.13, 0], [0, 0, -3.59]]}]}, "structure": {"cell": {"a": 4.167, "c": 13.482}, "sites": [["Ba", "4e", 0, 0, 0.3523], ["Hf", "2a", 0, 0, 0], ["O", "4c", 0, 0.5, 0], ["O", "4e", 0, 0, 0.1561]], "relaxed_in": "r²SCAN", "starting_structure": "a calculated one from the Materials Project"}, "ground_state": {"method": "r²SCAN", "program": "dft", "energy_above_hull_meV_per_atom": 0, "magnetic_order": "none"}, "run_times": {"this_property": ["HSE06 single point (7 atoms, 32 k-points): 77 s on 16 vCPUs (AMD EPYC).", "HSE06 DFPT permittivity and Born charges with their ground state, 2 runs (7 atoms): 5.9 min (147 k-points) and 6.2 min (32 k-points) on 16 vCPUs (AMD EPYC).", "Together these used 3.6 vCPU-hours."]}}